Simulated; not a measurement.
{"property": "capture of carriers at a defect's level", "host": "Hf₀.₅Zr₀.₅O₂ in hafnia's polar orthorhombic form, with Hf and Zr in alternate (001) planes", "formula": "HfZrO4", "space_group": "Pc", "defect": "Al on a site of Hf next to Ta on a site of Hf", "symbol": "Al_Hf–Ta_Hf", "level": "(+2/+1)", "series": ["Capture at the levels of Al_Hf–Ta_Hf in Hf₀.₅Zr₀.₅O₂ in hafnia's polar orthorhombic form, with Hf and Zr in alternate (001) planes", "Capture at the (+2/+1) level of Al_Hf in Hf₀.₅Zr₀.₅O₂ in hafnia's polar orthorhombic form, with Hf and Zr in alternate (001) planes, alone and with a neighbouring defect", "Capture at the (+2/+1) level of Ta_Hf in Hf₀.₅Zr₀.₅O₂ in hafnia's polar orthorhombic form, with Hf and Zr in alternate (001) planes, alone and with a neighbouring defect"], "method": "Every value is calculated by DFT, and not measured, in our plane-wave PAW DFT code. Each is under its method's name: the screened hybrid HSE06; DD-r²SCAN, which is r²SCAN with a share of 1/ε∞ = 0.205 of unscreened exact exchange; the middle-range hybrid HISS; or plain r²SCAN, whose gap is too narrow. The cell has 144 sites, on r²SCAN's lattice, with one mean-value k-point and smooth cutoffs centred on 510 eV (HSE06 and HISS) and 540 eV (DD-r²SCAN and r²SCAN). Each charge's start came from a search of many sites, shapes and spins in r²SCAN and HSE06, on an earlier build. HSE06 relaxed those starts. To find two states that a downhill path joins, one charge's structure is then given the other charge and relaxed. Each method relaxed both states at those spins, and followed each along the line through the minima, with closed shells kept unpolarised. Lower electronic states were searched for at both minima's structures, and not at the other points. The points take a looser SCF tolerance than the default, which moved a test's energy by under 0.2 meV. Where the carrier leaves its orbital on the defect, the difference of the two curves is extended as a straight line. Levels have Kumagai and Oba's correction (Phys. Rev. B 89, 195205), and count from that method's own band edges. The ions beyond the cell are added, as a second vibration that a point charge displaces, to the relaxation energies, Huang–Rhys factors, light, barriers and cross-sections. Cross-sections follow Alkauskas, Yan and Van de Walle (Phys. Rev. B 90, 075202), on each method's anharmonic curves. All take HSE06's electron–phonon coupling with the bands within 26 meV of the edge, uncorrected for the cell's charge, and a point charge's Sommerfeld factor at HSE06's harmonic mean mass. That analysis is by our own code. There is no spin–orbit coupling, dispersion term, vibrational entropy or narrowing of the gap by vibrations.", "lab_check": {"result": "This kind missed most of the marks that were set before it was compared with measurements. Only its levels passed. The figures are HSE06's, mostly for Si, Ge and GaN, and no gate oxide or silicon nitride was checked.", "levels": "Passed in HSE06 and DD-r²SCAN, and missed in the other two. 55 of 57 were found, and missed by 0.13 eV on average (10% of the gap), and by up to 0.67. DD-r²SCAN's missed by 0.13, HISS's by 0.18 and r²SCAN's by 0.28. Differences within a host missed by 0.14 eV, which is 90% of their mean size, though those over 0.2 eV had the right sign in 93% of pairs. The only three in oxides (Ga₂O₃ and ZnO) were all about 0.4 eV too shallow (34 to 71% of their depth). HSE06's gaps of GaN and AlN are 8% too narrow, and the other hybrids' 5 to 16% too wide. Oxides' gaps may be further off.", "relaxation_energies": "Missed. 20 were too large by 0.17 eV on average (53% of the measured mean), as an offset and not a factor, and the other hybrids' were larger still. In GaN about 0.07 eV of that comes from how the measured ones are defined. Changes within a host were good to 28%, and those over 0.1 eV had the right sign in 96% of pairs. Ten phonon energies were 37% too low, largely as they leave out the ions beyond the cell.", "light": "Missed. All 16 energies were too low, by 0.45 eV on average (17%; DD-r²SCAN's missed by 12% and HISS's by 11%) and by up to 1.3 in ZnO, though changes over 0.2 eV within a host all had the right sign. Ten widths in GaN were within 11% on average, but their order was unreliable.", "cross_sections": "Missed badly. 30 of 44 got a value. The 16 that release under three times their relaxation energy were off by a median factor of 10, and by up to 10⁵. The other 14 were off by a median factor of about 6,000, and by up to 10¹⁰ or more, nearly all too low, as were all 7 at attractive centres.", "barriers": "Missed. The cross-sections' own had a value for only 11, which missed by 0.02 eV on average, or as much as their size. Of the 16 classical barriers on the curves, 8 were under 0.1 eV, and the rest were 0.12 to 2.3 eV. So a high barrier or a small cross-section here doesn't show that the real capture is slow."}, "known_error": "A random sample, of 69 levels of 25 defects, was repeated in HSE06 in a cell about twice as large, at one k-point. In gaps over 2 eV the levels moved by 0.3% of the gap on average, the relaxation energies by 1.5% of their mean and the barriers by 5% of theirs. In narrower gaps those were 1.3%, 7% and 27%, the last mostly in a few cases. Cross-sections typically moved under twofold, but at worst by over 10⁵ (in Ge). By the later, fuller set of those repeats, about one in nine distances between the minima, and one in seven Huang–Rhys factors, moved by 10% or more. Searching 26 crossings in all coordinates changed their barriers by about 20% of their mean, and lowered 5 by over 0.1 eV. In a small cell, VASP's HSE06 repeated 172 sums of the two relaxation energies to 0.3% of their mean in the wider gaps, and to 0.5% in the narrower. In one more it ended in another electronic state, and was 55% higher. A barrier that rests on an extended curve is rough. Searching 61 defects again, with three times the random moves, found a lower state at 7 of their 183 stable charges (4%).", "definitions": "Q is the mass-weighted distance along the straight line from the higher charge's minimum (x = 0) to the lower's (x = 1). A charge's relaxation energy is its energy at the other's structure above its own minimum. Its phonon energy is from the cell's curvature along Q about that minimum, and its Huang–Rhys factor counts the phonons in its relaxation. A barrier on the curves is the least classical energy at which the two states meet, with the carrier at its band's edge. Tunnelling or a crossing off the line can make a real activation energy far lower, and a repulsive centre's field adds to it. Marcus's is (released − λ)²/4λ, for the mean relaxation energy λ, where the two are within twofold. A capture is inverted if it releases more than the final charge's relaxation energy. Light's energies are vertical ones, between the level and that band's edge. They're given where they lie in the gap and both charges keep the carrier on the defect, and don't show that it glows. A width is at half height, for a Gaussian. It takes one vibration along the line for all those in the cell, and so is narrower than they would give wherever soft and stiff ones both take part. A cross-section is for direct capture by many phonons alone, into one final structure, and is the coefficient over √(3kT/m), with the density-of-states mass. It leaves out capture through excited or hydrogen-like states, other vibrations, Auger capture and light, so a real one can be far larger. The carrier is taken to be in its band, though many oxides trap holes by themselves. A host's atom between the sites, with an empty site beside it, has sometimes just swung aside by about 1 Å, with its bonds whole. A small v is a vacancy.", "notes_with_values_in_HSE06_unless_they_name_another_method": ["In this host HSE06 traps a hole with no defect, about 0.35 eV from its band's edge. So a defect binds one only by as much as its level is deeper than that.", "Some of these results are doubtful; see the notes after them."], "band_gap_eV": {"HSE06": 5.62, "DD-r²SCAN": 6.33, "HISS": 6.49, "r²SCAN": 4.47}, "level_above_valence_band_eV": {"HSE06": 0.41, "DD-r²SCAN": 0.82, "HISS": 0.91, "r²SCAN": -0.25}, "distance_between_the_minima_u½Å": {"HSE06": 2.67, "DD-r²SCAN": 2.71, "HISS": 2.78, "r²SCAN": 2.17}, "longest_move_of_an_atom_Å": {"HSE06": 0.18, "DD-r²SCAN": 0.19, "HISS": 0.19, "r²SCAN": 0.14}, "part_of_each_relaxation_energy_from_ions_beyond_the_cell_eV": 0.29, "states": [{"charge": 2, "net_spin_μB": 2, "structure_in_HSE06": "One Ta lies on a 7-fold site of Hf, with 7 O at 1.92 to 2.30 Å. One Al lies on a 7-fold site of Hf, with 6 O at 1.89 to 2.00 Å. Those two atoms are 3.63 Å apart.", "relaxation_is_a_rough_one_from_an_extended_curve_in": "HSE06, DD-r²SCAN and r²SCAN", "relaxation_energy_eV": {"HSE06": 1.08, "DD-r²SCAN": 1.23, "HISS": 1.39, "r²SCAN": 0.79}, "phonon_energy_meV": {"HSE06": 33, "DD-r²SCAN": 34, "HISS": 35, "r²SCAN": 26}, "Huang_Rhys_factor": {"HSE06": 28.0, "DD-r²SCAN": 32.0, "HISS": 35.0, "r²SCAN": 23.0}}, {"charge": 1, "net_spin_μB": 1, "structure_in_HSE06": "One Ta lies on a 7-fold site of Hf, with 7 O at 1.92 to 2.28 Å. One Al lies 0.34 Å from a 7-fold site of Hf, with 6 O at 1.91 to 1.98 Å. Those two atoms are 3.68 Å apart.", "relaxation_energy_eV": {"HSE06": 1.33, "DD-r²SCAN": 1.39, "HISS": 1.48, "r²SCAN": 1.01}, "phonon_energy_meV": {"HSE06": 37, "DD-r²SCAN": 37, "HISS": 38, "r²SCAN": 37}, "Huang_Rhys_factor": {"HSE06": 32.0, "DD-r²SCAN": 33.0, "HISS": 35.0, "r²SCAN": 23.0}}], "electron_capture": {"reaction": "Al_Hf–Ta_Hf(+2) + e⁻ → Al_Hf–Ta_Hf(+1)", "centre": "attractive", "energy_released_eV": {"HSE06": 5.21, "DD-r²SCAN": 5.51, "HISS": 5.59, "r²SCAN": 4.72}, "barrier_rests_on_an_extended_curve_in": "HSE06, DD-r²SCAN, HISS and r²SCAN", "barrier_on_the_curves_eV": {"HSE06": "over 2.5", "DD-r²SCAN": "over 2.5", "HISS": "over 2.5", "r²SCAN": "over 2.5"}, "Marcus's_barrier_eV": {"HSE06": "over 2.5", "DD-r²SCAN": "over 2.5", "HISS": "over 2.5", "r²SCAN": "over 2.5"}, "emitted_light_eV": {"HSE06": 3.88, "DD-r²SCAN": 4.13, "HISS": 4.1, "r²SCAN": 3.71}, "its_width_at_0_K_eV": {"HSE06": 0.57, "DD-r²SCAN": 0.58, "HISS": 0.6, "r²SCAN": 0.56}, "doubts_on_the_cross_section": "In HSE06 the capture releases over three times its relaxation energy, where one vibration gives far too little, and other routes usually take over. An attractive centre often captures much faster through its hydrogen-like states.", "direct_multiphonon_cross_section_at_300_K_cm²": {"HSE06": "under 1e-24", "DD-r²SCAN": "under 1e-24", "HISS": "under 1e-24", "r²SCAN": "under 1e-24"}, "in_HSE06": {"coupling_eV_per_u½Å": 0.011, "coupling_taken_at": "Al_Hf–Ta_Hf(+2)", "Sommerfeld_factor_at_300_K": 18.0}}, "hole_capture": {"reaction": "Al_Hf–Ta_Hf(+1) + h⁺ → Al_Hf–Ta_Hf(+2)", "centre": "repulsive", "energy_released_eV": {"HSE06": 0.41, "DD-r²SCAN": 0.82, "HISS": 0.91, "r²SCAN": -0.25}, "barrier_rests_on_an_extended_curve_in": "DD-r²SCAN and r²SCAN", "barrier_on_the_curves_eV": {"DD-r²SCAN": 0.04, "HISS": 0.05}, "Marcus's_barrier_eV": {"HSE06": 0.13, "DD-r²SCAN": 0.05, "HISS": 0.05, "r²SCAN": 0.37}, "absorbed_light_that_frees_the_carrier_eV": {"HSE06": 1.74, "DD-r²SCAN": 2.2, "HISS": 2.39, "r²SCAN": 0.76}, "direct_multiphonon_cross_section_at_300_K_cm²": {"HSE06": 5.2e-18, "DD-r²SCAN": 1.3e-16, "HISS": 9.2e-17, "r²SCAN": 2.1e-22}, "its_range_among_the_hybrids_in_decades": 1.4, "in_HSE06": {"coupling_eV_per_u½Å": 0.039, "coupling_taken_at": "Al_Hf–Ta_Hf(+2)", "Sommerfeld_factor_at_300_K": 0.016, "coefficient_at_300_K_cm³_per_s": 3.8e-11, "cross_section_cm²": {"150 K": 2.7e-19, "450 K": 2.3e-17}, "its_activation_energy_near_300_K_eV": 0.11}}, "agreement_between_methods": {"the_level_lies": {"in the gap's lower half": "HSE06, DD-r²SCAN and HISS", "outside the gap": "r²SCAN"}, "the_lower_barrier_on_the_curves_is": {"the hole's": "HSE06, DD-r²SCAN, HISS and r²SCAN"}, "the_electron's_capture_is": {"inverted": "HSE06, DD-r²SCAN, HISS and r²SCAN"}, "the_hole's_capture_is": {"not inverted": "HSE06, DD-r²SCAN, HISS and r²SCAN"}, "range_of_λ_among_the_hybrids_as_percent_of_its_mean": 18}, "atoms_in_HSE06": {"orbital_that_takes_the_carrier": "By Löwdin's projections at x = 0.5 and one k-point, which can make like atoms differ, it has 65% on O8 (mostly p) and 7% on O14 (mostly p), and 3% on the half of the atoms that is furthest from the defect.", "bonds_and_near_distances_that_change_most_Å_from_+2_to_+1": ["O8–Zr2 2.183 → 2.018", "Zr1–O8 2.338 → 2.177", "O15–Zr2 2.140 → 2.283", "O8–Al1 1.998 → 1.908", "O1–Al1 1.892 → 1.978", "O14–Zr3 2.225 → 2.153"], "columns": "atom | place at x = 0, in Å from the defect's middle | move to x = 1, in Å | moments at x = 0 and 1, in μB | Bader charges likewise", "about_those_places": "The cell is periodic, and some of these atoms lie nearer to each other, or to the defect's middle, by their images in the next cell than by these places."}, "curves_in_HSE06": {"columns": "x | Q in u½Å | the cell's energy in eV above its own minimum, of Al_Hf–Ta_Hf(+2) | of Al_Hf–Ta_Hf(+1). Brackets mark a point that the curve leaves out, as one charge's electrons are changing their state there or before it, and a dash one that wasn't obtained.", "points": ["-1.68 | -4.48 | 2.601 | –", "-1.23 | -3.29 | 1.400 | –", "-0.81 | -2.16 | 0.601 | (2.641)", "-0.40 | -1.06 | 0.144 | 1.962", "0.00 | 0.00 | 0.000 | 1.045", "0.25 | 0.67 | 0.056 | 0.602", "0.50 | 1.33 | 0.218 | 0.274", "0.75 | 2.00 | 0.464 | 0.070", "1.00 | 2.67 | (0.620) | 0.000", "1.36 | 3.61 | (0.759) | 0.151", "1.70 | 4.54 | (1.195) | 0.615", "2.05 | 5.46 | – | 1.416", "2.40 | 6.39 | – | 2.620"]}, "host_crystal": {"primitive_cell_Å": ["0.0000 5.0511 0.0000", "-0.0077 0.0000 5.0781", "5.2654 0.0000 -0.0080"], "supercell_matrix": [[-2, 1, -1], [1, -2, -1], [-1, -2, 1]], "nearest_image_Å": 12.5, "means_over_directions_in_r²SCAN": {"optical_permittivity": 4.88, "static_permittivity": 23.6, "mean_longitudinal_optical_phonon_meV": 83}, "masses_of_one_band_and_valley_in_HSE06": {"electron": {"density_of_states": 1.8, "harmonic_mean": 1.8}, "hole": {"density_of_states": 2.5, "harmonic_mean": 1.7}}}, "notes_on_the_results": {"notes_with_values_in_HSE06_unless_they_name_another_method": ["The search for starts, in HSE06 or r²SCAN, met a state well under its own lowest Al_Hf–Ta_Hf(+2), at this charge or another, in which the host had rearranged further or another defect had formed. That state wasn't taken as a start.", "In r²SCAN the level lies outside the gap, so one of the two charges would give up its carrier to a band.", "With no defect, this host traps two holes in HSE06 as an O–O bond, and this level is little deeper than that, if at all. "]}, "run_times": ["HSE06 relaxation and search for lower electronic states in our DFT code, 3 runs (144 atoms): 33 to 43 s each on one H100.", "HSE06 in our DFT code: both charges' relaxations, the points of both curves, and the searches for lower electronic states (144 atoms): 343 s on one H100.", "HSE06 relaxation of the perfect supercell, and band edges in the primitive cell, in our DFT code (144 atoms): 24 s on one H200.", "HSE06 electron–phonon couplings with the band edges in our DFT code (144 atoms): 110 s on one H100.", "DD-r²SCAN in our DFT code: both charges' relaxations, the points of both curves, and the searches for lower electronic states (144 atoms): 375 s on one H100.", "DD-r²SCAN relaxation of the perfect supercell, and band edges in the primitive cell, in our DFT code (144 atoms): 24 s on one H200.", "HISS in our DFT code: both charges' relaxations, the points of both curves, and the searches for lower electronic states (144 atoms): 417 s on one H100.", "HISS relaxation of the perfect supercell, and band edges in the primitive cell, in our DFT code (144 atoms): 34 s on one H200.", "r²SCAN in our DFT code: both charges' relaxations, the points of both curves, and the searches for lower electronic states (144 atoms): 1,215 s on 32 vCPUs (Intel Xeon 6975P-C).", "r²SCAN relaxation of the perfect supercell, and band edges in the primitive cell, in our DFT code (144 atoms): 17 s on 32 vCPUs (AMD EPYC)."]}